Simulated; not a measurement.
{"formula": "CuIn5Se8", "space_group": "P-42m", "property": "refractive index and optical absorption", "method": {"name": "r²SCAN+rVV10 by independent particles, moved to HSE06's gap, without excitons, local fields, phonons or spin–orbit coupling", "program": "dft", "known_error": "In our tests on 54 crystals with direct gaps over 1.2 eV, it missed the refractive index measured below the gap by 3% on average, while Abbe numbers were about a quarter too high, and absorption near the edge was often only half the measured."}, "notes": ["The onsets share the error of HSE06's gap. In our tests on 80 compounds of Cu or Ag, HSE06 missed the measured gap by 0.35 eV on average, and was usually too narrow.", "The remaining notes are on the crystal's structure and ground state.", "r²SCAN+rVV10 puts Cu's and Ag's filled d levels too high, so such a compound's gap is typically 0.6 to 1.1 eV too narrow, and can close."], "caution": "Some of these results are doubtful; see the notes after them.", "values": {"refractive_index_at_long_wavelengths": 2.74, "electronic_permittivity": 7.51, "refractive_index_at_589_nm": 2.97, "refractive_index_at_589_nm_by_polarisation": {"across c": 2.91, "along c": 3.08}, "birefringence_at_long_wavelengths": 0.08, "birefringence_at_589_nm": 0.178, "abbe_number": null, "onset_of_direct_absorption_at_1_per_μm_eV": 1.16, "onset_above_band_gap_eV": 0.03, "onset_of_direct_absorption_at_10_per_μm_eV": 2.44, "direct_absorption_at_589_nm_per_μm": 5.8, "efficiency_of_an_ideal_solar_cell_0.5_μm_thick_by_direct_absorption_percent": 31.2}, "structure": {"cell": {"a": 5.78, "c": 11.51}, "sites": [["Cu", "1a", 0, 0, 0], ["In", "1b", 0.5, 0.5, 0.5], ["In", "4m", 0, 0.5, 0.2378], ["Se", "4n", 0.2263, 0.2263, 0.3842], ["Se", "4n", 0.2583, 0.2583, 0.8963]], "relaxed_in": "r²SCAN+rVV10", "starting_structure": "a calculated one from the Materials Project"}, "ground_state": {"method": "r²SCAN+rVV10", "program": "dft", "energy_above_hull_meV_per_atom": 1, "magnetic_order": "none"}, "notes_on_the_results": {"notes": ["Every transition is moved up by 0.64 eV, which makes the least direct gap 1.12 eV, as in HSE06. That is also its band gap.", "The transition across r²SCAN+rVV10's least direct gap, at Γ, is allowed: its Kane energy 2|p|²/m is 2.05 eV, as a mean over polarisations (3.1 across c and 0.00 along c). That is summed over the 2 transitions within about 0.03 eV of the lowest.", "Some polarisation reaches 1 per μm at 1.14 eV, and at 1.31 eV all of them do, a spread of 0.17 eV. By axis, it is first reached at 1.14 eV across c and 1.31 eV along c.", "Up to 8 eV, the mean ε₂, smoothed, has peaks of 9.2 at 5.4 eV and 9.8 at 6.1 eV.", "Light of 589 nm lies above the direct gap, so the index there is the real part of a complex one, which we haven't tested and which can change fast with the wavelength. The mean index rises by 0.1492 from 656 to 486 nm, for an Abbe number of 13.2, which doesn't count, since the crystal absorbs at or near those wavelengths.", "Sunlight (AM1.5G) offers 43.6 mA/cm² above the band gap of 1.12 eV, of which a film 500 nm thick on a mirror, with no reflection at its front, absorbs 40.9. With only the radiative loss of a perfect absorber with that gap, a film's efficiency would be 31.2%. That is as uncertain as the absorption near the edge.", "The shift exceeds the gap that it corrects, so the strength of the absorption near the edge is uncertain."]}, "run_times": {"this_property": ["HSE06 single point with band energies (14 atoms, 75 k-points, bands at 8 k-points): 92 s on 16 vCPUs (AMD EPYC).", "r²SCAN+rVV10 single point with independent-particle optics, 2 runs (14 atoms, 100 k-points): 62 s (1 k-point for the optics, 19 empty bands) and 15 min (69 empty bands) on 4 vCPUs (AMD EPYC).", "Together these used 90 vCPU-minutes."]}}